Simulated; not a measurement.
{"formula": "KRh2P2", "space_group": "I4/mmm", "property": "orbital make-up of the electronic states", "method": {"name": "r²SCAN, with Löwdin's projections of the states", "program": "our DFT code", "known_error": "In our tests on 61 crystals, our DFT code and VASP agreed within 0.05 eV on a centre and 1 point on a share nine times in ten, but another choice of orbitals often changes a share by 10 to 60% of itself, and typically moves a centre by 0.1 eV, or by 0.3 for an early metal's d and 0.7 for a metal's p."}, "notes": ["Our DFT code projects the states on free atoms' orbitals, made orthogonal by Löwdin's method, and our own script averages over energy, so counts and shares are approximate.", "A shell's centre is the mean energy of the middle 80% of its filled states, over all its element's atoms, and its marks are the means around their 10% and 90% points. Its count includes its share of the bonds, so a formally empty shell has one too.", "Energies are from the Fermi level, and states are counted down to −12 eV, or −17 for K 3p and P 3p. A shell may have gaps between its marks, so its centre is a mean and needn't be a level. Weight in a distant band can pull a mark far out, and the centre too.", "Densities of states are of both spins, and are converged to about 5%, except beside narrow peaks and in dips. Those at the Fermi level are averaged over about 0.1 eV, so beside a steep edge they take in its tail.", "The empty d shell of K isn't projected on, though those of Ca, Sr and Ba are. So the other atoms' figures take in part of that weight, and can read up to about a fifth higher than they would beside one of those three.", "The rest of the states lies in shells that aren't named, such as most elements' outer s, or in no orbital, as between the atoms. Most metals' empty p shells aren't projected on, so their neighbours' counts and shares take in part of that weight."], "structure": {"cell": {"a": 3.902, "c": 13.153}, "sites": [["K", "2a", 0, 0, 0], ["Rh", "4d", 0, 0.5, 0.25], ["P", "4e", 0, 0, 0.3463]], "relaxed_in": "r²SCAN", "starting_structure": "a measured one from the Crystallography Open Database"}, "values": {"filled_shells": {"K 3p": {"electrons_per_atom": 6.0, "centre_eV": -15.2, "lower_mark_eV": -15.3, "upper_mark_eV": -15.1}, "Rh 4d": {"electrons_per_atom": 8.2, "centre_eV": -4.05, "lower_mark_eV": -6.3, "upper_mark_eV": -2.0}, "P 3p": {"electrons_per_atom": 3.6, "centre_eV": -4.52, "lower_mark_eV": -6.5, "upper_mark_eV": -1.4}}, "states_at_the_fermi_level_per_eV_per_atom": 0.27, "mean_states_per_eV_per_atom_in_ranges_from_the_fermi_level": {"−1.5 to 0 eV": 0.22, "−0.3 to 0 eV": 0.22, "0 to 0.3 eV": 0.39, "0 to 1.5 eV": 0.65}, "shares_at_the_fermi_level_percent": {"Rh 4d": 45, "P 3p": 44, "the rest": 11}, "states_at_the_fermi_level_per_eV_per_atom_of_its_element": {"Rh 4d": 0.3, "P 3p": 0.3}}, "ground_state": {"method": "r²SCAN", "program": "our DFT code", "energy_above_hull_meV_per_atom": 0, "magnetic_order": "none"}, "notes_on_the_results": {"notes": ["Within 1.5 eV of the Fermi level the density of states, per eV and atom and averaged over about 0.1 eV, is highest (0.97) at +0.40 eV. Within 1.5 eV of the Fermi level it is lowest (0.14) at −0.60 eV."]}, "run_times": {"this_property": ["Our DFT code, r²SCAN single point with density of states (5 atoms, 10×10×10 k-mesh, 18×18×18 k-mesh for the density of states): 9 s on 16 vCPUs (AMD EPYC)."]}}